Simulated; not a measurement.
{"formula": "AlSbSe3", "space_group": "Cmc2_1", "property": "effective masses", "method": {"name": "r²SCAN+rVV10 without spin–orbit coupling or phonons, as the bare bands' conductivity masses, averaged over each edge's carriers at 300 K", "program": "The DFT code and BoltzTraP2 26.3.1", "known_error": "In our tests against HSE06 with spin–orbit coupling, r²SCAN's mean masses were 8% off for the electrons of 12 semiconductors and 13% off for the holes of nine, which were mostly too light."}, "notes": ["The layers lie in the ac plane.", "A carrier's mass is the harmonic mean over directions.", "The distance to the next band is the least at one k-point, among the states within 0.1 eV of the edge.", "Spin–orbit coupling on its heavy atoms can change the masses markedly.", "Coordinates of k are in the reciprocal axes of the conventional cell.", "The remaining notes are on the crystal's structure and ground state.", "The gap in r²SCAN+rVV10 is typically 20 to 30% too narrow, by our tests.", "With spin–orbit coupling a gap in r²SCAN+rVV10 is usually too narrow, so it needn't be nearer the real one than the gap without."], "structure": {"cell": {"a": 3.969, "b": 21.925, "c": 6.336}, "sites": [["Al", "4a", 0, 0.1111, 0], ["Sb", "4a", 0, 0.3423, 0.0627], ["Se", "4a", 0, 0.0859, 0.3596], ["Se", "4a", 0, 0.2091, 0.8424], ["Se", "4a", 0, 0.4365, 0.3355]], "relaxed_in": "r²SCAN+rVV10", "starting_structure": "a calculated one from the Alexandria database"}, "values": {"electron_mass_mₑ": 0.97, "electron_masses_by_direction_mₑ": {"along b": 0.63, "along a": 0.8, "along c": 4.0}, "electron_mass_within_layers_mₑ": 1.3, "electron_density_of_states_mass_mₑ": 1.4, "effective_density_of_conduction_states_at_300_K_per_cm3": 4e+19, "conduction_bottom_at": "Γ", "distance_to_the_next_conduction_band_eV": 0.19, "hole_mass_mₑ": 1.0, "hole_masses_by_direction_mₑ": {"along a": 0.41, "along c": 2.8, "along b": 6.4}, "hole_mass_within_layers_mₑ": 0.72, "hole_density_of_states_mass_mₑ": 2.5, "effective_density_of_valence_states_at_300_K_per_cm3": 1e+20, "valence_top_at": "near k = (0.17, 1, 0)", "distance_to_the_next_valence_band_eV": 0.18}, "ground_state": {"method": "r²SCAN+rVV10", "program": "dft", "energy_above_hull_meV_per_atom": 32, "magnetic_order": "none"}, "run_times": {"this_property": ["r²SCAN+rVV10 single point with band energies, 5 runs (10 atoms, 36 k-points): from 10 s (bands at 62 k-points) to 24 s (bands at 320 k-points) on 16 vCPUs (AMD EPYC), summing to 1.7 min.", "r²SCAN+rVV10 single point with band energies, 2 runs (10 atoms, 36 k-points): 11 s (bands at 1 k-point) and 15 s (bands at 9 k-points) on 4 vCPUs (AMD EPYC).", "BoltzTraP2, band interpolation and Boltzmann transport (10 atoms, 4 bands, 568 irreducible k-points): 24 s on 4 vCPUs (Intel Xeon).", "Together these used 30 vCPU-minutes."]}}